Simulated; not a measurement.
{"formula": "BaAg2ZnF8", "space_group": "P-1", "property": "lattice thermal conductivity", "of": {"temperature_K": 300}, "method": {"name": "the phonons' Boltzmann equation with three-phonon, four-phonon and isotope scattering but none by spins, and wave-like tunnelling between branches, on forces from r²SCAN", "program": "The DFT code, phono3py 4.13 and FourPhonon 1.3, with our own scripts for the force constants", "known_error": "In our test of r²SCAN near 300 K on 7 crystals with such strongly damped phonons, it was typically a factor of 1.4 from the measured value, and mostly too low. None of those was a metal or a magnet, or held hydrogen."}, "notes": ["The crystal is taken as perfectly ordered, and any mixing of its elements on one kind of site, as in a solid solution, would usually lower the conductivity, and greatly if their masses differ widely.", "The conductivity is a mean over directions, for the perfect lattice as it is at 0 K, whether or not that survives to this temperature.", "The force constants were fitted to the forces in 70 randomly displaced supercells, with Born charges found by perturbation theory with PBEsol+U, on the crystal as relaxed in that, with a U of 5 eV on Ag.", "The forces are those of the antiferromagnetic state that was calculated, at 0 K. Heat that the spins carry is left out, and so is their scattering of phonons. That scattering would lower the lattice's part, above all where the spins are disordered. In our test at 300 K, MnF₂, MnO and MnTe, and NiO and Fe₂O₃ with a U, came out at 0.7 to 1.4 times their measured conductivities, but Cr₂O₃ at 3.4 times.", "The strongest bonds set the cubic forces' share, which says little of a loosely held atom.", "The carriers' medians are weighted by the heat that each mode carries, and that of the free path needn't be the product of the other two. These medians follow whichever modes still carry the heat, so more scattering can raise them.", "The carriers' speed along a direction is only its part that way, and the figures that name no direction are of the mean.", "Branches are counted from the lowest at each wavevector.", "The phonons' mesh has 693 wavevectors, and a listed mode's share of the heat is that of all its equivalent wavevectors together. The modes nearest Γ also stand for the longer waves that the mesh misses, so their shares, and those of the lowest frequencies, depend on the mesh.", "Tunnelling between branches is in the conductivity, and is left out of the shares of the heat and of the medians.", "An element's sites are numbered in the order in which the structure lists them.", "The heat capacity and the diffusivity too are the vibrations' alone.", "Wavevectors q are in the reciprocal axes of the conventional cell.", "The remaining notes are on the crystal's structure and ground state.", "r²SCAN can choose the wrong magnetic order, or give one to a crystal that really has none."], "caution": "Some of these results are doubtful; see the notes after them.", "values": {"conductivity_W_per_m_K": 1.9, "conductivity_by_axis_W_per_m_K": {"a": 1.8, "b": 2.2, "c": 1.5}, "principal_conductivities_W_per_m_K": [1.1, 1.9, 2.6], "isotopically_pure_conductivity_W_per_m_K": 1.9, "conductivity_in_100_nm_grains_W_per_m_K": 1.6, "conductivity_by_axis_within_one_100_nm_grain_W_per_m_K": {"a": 1.5, "b": 1.8, "c": 1.3}, "frequency_below_which_heat_is_carried_in_100_nm_grains_cm-1": {"50%": 48, "90%": 195}, "percent_of_heat_by_the_lowest_three_branches_in_100_nm_grains": 64, "lattice_thermal_diffusivity_mm2_per_s": 0.77, "isochoric_heat_capacity_MJ_per_m3_K": 2.43, "heat_carriers": {"median_free_path_nm": 12, "median_speed_km_per_s": 1.9, "median_lifetime_ps": 5.5, "percent_of_heat_capacity_that_carries_half_the_heat": 0.92}, "heat_carriers_along_the_best_direction": {"median_speed_km_per_s": 1.6, "median_lifetime_ps": 5.0, "percent_of_heat_capacity_that_carries_half_the_heat": 0.67}, "heat_carriers_along_the_worst_direction": {"median_speed_km_per_s": 1.1, "median_lifetime_ps": 7.0, "percent_of_heat_capacity_that_carries_half_the_heat": 0.48}, "frequency_below_which_heat_is_carried_cm-1": {"50%": 39, "90%": 153}, "percent_of_heat_by_frequency_cm-1": {"0 to 50": 62, "50 to 100": 21, "100 to 150": 7, "150 to 200": 3, "200 to 250": 2, "250 to 300": 1, "300 to 350": 2, "over 350": 3}, "percent_of_heat_by_branch": {"1": 21, "2": 28, "3": 22, "4": 5, "5": 3, "6": 2, "7 to 36": 20}, "modes_that_carry_the_most_heat": [{"branch": 3, "at": "q = (0, 1/9, 0)", "equivalent_wavevectors": 2, "frequency_cm-1": 30, "speed_km_per_s": 4.6, "lifetime_ps": 16, "percent_of_heat": 3.0}, {"branch": 3, "at": "q = (0, 0, 1/7)", "equivalent_wavevectors": 2, "frequency_cm-1": 23, "speed_km_per_s": 3.5, "lifetime_ps": 27, "percent_of_heat": 2.3}, {"branch": 2, "at": "q = (0, 0, 1/7)", "equivalent_wavevectors": 2, "frequency_cm-1": 14, "speed_km_per_s": 2.3, "lifetime_ps": 59, "percent_of_heat": 2.2}, {"branch": 3, "at": "q = (1/11, 0, 0)", "equivalent_wavevectors": 2, "frequency_cm-1": 24, "speed_km_per_s": 4.4, "lifetime_ps": 14, "percent_of_heat": 2.2}, {"branch": 2, "at": "q = (1/11, 0, 0)", "equivalent_wavevectors": 2, "frequency_cm-1": 17, "speed_km_per_s": 2.7, "lifetime_ps": 34, "percent_of_heat": 2.0}, {"branch": 2, "at": "q = (0, 1/9, 0)", "equivalent_wavevectors": 2, "frequency_cm-1": 18, "speed_km_per_s": 2.6, "lifetime_ps": 28, "percent_of_heat": 1.7}, {"branch": 1, "at": "q = (0, 0, 1/7)", "equivalent_wavevectors": 2, "frequency_cm-1": 11, "speed_km_per_s": 2.0, "lifetime_ps": 56, "percent_of_heat": 1.7}, {"branch": 3, "at": "q = (0, 1/9, 1/7)", "equivalent_wavevectors": 2, "frequency_cm-1": 34, "speed_km_per_s": 4.0, "lifetime_ps": 12, "percent_of_heat": 1.5}], "heat_capacity_weighted_anharmonic_linewidth_percent_of_frequency": 5.9, "cubic_forces_at_classical_thermal_displacements_percent_of_harmonic": 24, "four_phonon_percent_of_heat_carrying_phonons_scattering": 12, "tunnelling_percent_of_conductivity": 20}, "structure": {"cell": {"a": 4.574, "b": 5.212, "c": 7.721, "alpha": 84.26, "beta": 91.31, "gamma": 87.13}, "sites": [["Ag", "2i", 0.4709, 0.4885, 0.2841], ["Ba", "1a", 0, 0, 0], ["Zn", "1b", 0, 0, 0.5], ["F", "2i", 0.1296, 0.7657, 0.3152], ["F", "2i", 0.1587, 0.7692, 0.7221], ["F", "2i", 0.3369, 0.2309, 0.4859], ["F", "2i", 0.4532, 0.2685, 0.9402]], "relaxed_in": "r²SCAN", "starting_structure": "a calculated one from the Alexandria database"}, "ground_state": {"method": "r²SCAN", "program": "dft", "energy_above_hull_meV_per_atom": 62, "magnetic_order": "antiferromagnetic"}, "notes_on_the_results": {"notes": ["The direction of the lowest principal value lies 47° from c.", "The conductivity would be 11% higher without four-phonon scattering, and unchanged in the relaxation-time approximation.", "Our own correction for the longest sound waves, which phono3py's mesh samples poorly, gives 11% of the conductivity.", "The grains' walls are taken to scatter every phonon. The conductivity in grains includes 0.38 W/(m K) of tunnelling, which was calculated again with the walls' scattering added to the modes' widths. The values by axis within one grain include tunnelling.", "Tunnelling isn't calculated again for the mean values without four-phonon scattering and with one isotope of each element, but is held at 0.38 W/(m K).", "By the fitted force constants, the lowest optical mode at Γ is 62 cm⁻¹, with 52% of its kinetic energy on Ba and 30% on F (17% on F4); and the lowest mode of the waves that double the cell, at q = (1/2, 1/2, 1/2), is 33 cm⁻¹, with 55% of its kinetic energy on Ag, 24% on F and 21% on Ba. Under 40 cm⁻¹ the fit can be off by tens of cm⁻¹, and can hide a weak instability. A mode can be low because its atoms are heavy, so these shares needn't show which atom is held most loosely.", "At 300 K its phonons are strongly damped. Heat then also shifts their frequencies, which is left out, and can change the value by a third or more.", "A separate calculation of its harmonic spectrum, by frozen waves, found no imaginary mode at its own wavevectors.", "The remaining notes are on the crystal's structure and ground state.", "Without a U, the gap in r²SCAN of a compound with moments on an open d shell can be several times too narrow."]}, "run_times": {"this_property": ["Drawing of randomly displaced supercells: 2 s on 4 vCPUs (AMD EPYC).", "r²SCAN single point, 74 runs (spin-polarised): from 14 s (96 atoms, 4 k-points) to 2.1 min (120 atoms, 2×2×2 k-mesh) on 16 vCPUs, summing to 59 min.", "PBEsol+U single point, 3 runs (24 atoms, spin-polarised): from 5 s (30 k-points) to 19 s (112 k-points) on 16 vCPUs, summing to 35 s.", "PBEsol+U single point, 2 runs (24 atoms, 16 k-points, spin-polarised, light settings): 25 to 30 s each on 4 vCPUs (Intel Xeon).", "PBEsol+U search for the lowest filling of the orbitals, 2 runs (24 atoms, 12 k-points, spin-polarised, light settings): 25 to 39 s each on 4 vCPUs (Intel Xeon).", "PBEsol+U relaxation (24 atoms, 30 k-points, spin-polarised, 5 steps): 10 s on 16 vCPUs (AMD EPYC).", "PBEsol+U single point with band energies, 2 runs (24 atoms, 112 k-points, spin-polarised): 66 s (bands at 15 k-points) and 76 s (bands at 108 k-points) on 16 vCPUs (Intel Xeon).", "PBEsol+U DFPT permittivity and Born charges with their ground state (24 atoms, 72 k-points, further k-points of its own for the field's response, spin-polarised): 3.6 min on 16 vCPUs (Intel Xeon).", "phono3py and FourPhonon, phonon Boltzmann transport with three-phonon scattering and randomly sampled four-phonon processes, after a fit of force constants to given forces (12 atoms, 693 three-phonon q-points): 6.4 min on 16 vCPUs (AMD EPYC).", "Together these used 19 vCPU-hours."]}}